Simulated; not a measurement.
{"material": "amorphous SiO₂/largely crystalline HfO₂ with an oxide layer of 75% Sr and 25% B", "family": "dipole layers between amorphous silica and largely crystalline hafnia", "design": {"dopant": "B", "codopant": "Sr", "share": 75}, "added_cations_1e14_per_cm2": {"B": 1.81, "Sr": 5.44}, "method": "Learned potentials made this structure. NEP89 quenched the two films, and PET-MAD relaxed them, and then, with every mass set to 25 u, melted the middle of the stack at 5000 K, held it at 3200 K for 4.5 ps, cooled it to 1400 K in 9 ps and then to 100 K, and relaxed it. r²SCAN at 500 eV (PAW, Γ point, dipole correction) then relaxed it for up to 12 steps, towards 0.12 eV/Å. Atoms tagged 0 stayed where the potentials put them, and those tagged 2 moved as one body. The undoped stacks' and crystalline oxides' values were calculated beforehand in the DFT code, with the same PAW files. A threshold shift is the vacuum step of a blank, which is the same stack with a layer of HfO₂, less this stack's.", "check_against_measurements": "This method missed its check: for six elements, differences between mean shifts were 0.32 V off, where 0.25 was allowed and predicting no change gives 0.44. That supports a large change's direction, and not its size. The other quantities are unchecked. No measured shift was compared for B. Measured with Sr alone, in other stacks: the most negative of five caps of unknown dose (Kirsch et al., Applied Physics Letters, 2008), whose shifts were 0.25 to 0.6 V in size (Sivasubramani et al., VLSI Symposium 2007).", "limits": "There is no silicon channel, gate metal or fixed charge, and the layer was put at the interface by hand. The potentials have no explicit long-range electrostatics. PET-MAD's energies favour large dipoles more than r²SCAN's do, so it probably exaggerates differences between layers. The slab's free faces can set its gap. The melt's height is fixed by an assumed volume for each oxide, which the added thickness mostly repeats.", "note": "This is one small glass. Its step scatters from glass to glass by 0.6 to 1.2 V, depending on the layer, so only the mean of many is a prediction. A state's shares are as the DFT code divides it among the atoms, and another division would give other shares.", "zero_of_the_shifts": "The blank only adds HfO₂ to HfO₂, which should shift nothing, yet its vacuum step lies 0.26 ± 0.05 V from that of the stack with no layer, for an unknown cause. So the zero of these shifts is unsure by about that much, and those from the blank were mostly more negative than the measured ones.", "threshold_shift_of_all_cells_V": {"mean": -0.932, "standard_error": 0.089, "cells": 127, "mean_from_the_stack_with_no_layer": -0.661}, "r2SCAN": {"vacuum_step_hafnia_less_silica_eV": -1.87, "slab_gap_eV": 3.182, "highest_filled_state_shares": {"O": 0.95, "Si": 0.02, "Hf": 0.0, "B": 0.0, "Sr": 0.03}, "lowest_empty_state_shares": {"O": 0.39, "Si": 0.0, "Hf": 0.61, "B": 0.0, "Sr": 0.0}, "threshold_shift_V": 0.278, "largest_force_left_eV_per_angstrom": 0.089, "dopants": {"B": {"effective_coordination_number": 2.99, "oxygen_bond_angstrom": 1.388, "share_of_its_oxygens_on_Si": 0.17, "share_of_its_oxygens_on_Hf": 0.83}, "Sr": {"effective_coordination_number": 4.76, "oxygen_bond_angstrom": 2.498, "share_of_its_oxygens_on_Si": 0.68, "share_of_its_oxygens_on_Hf": 0.41}}, "Si_O_Si_bridges": 42, "oxygens_on_one_Si": 12, "O_O_bonds": 0}, "structure_from_the_learned_potentials": {"cell_angstrom": [10.5, 10.5, 29.0], "elements": "O O O Si O Si O Si O O O Si Si O Si O Si O O Si O O O Si Si O O O Si Si O Si O Si O Si O Si O Si O O Si O Si O O O O Si O O O O O O O O O O Si O Si O Si O O O O O Si O O O O O Hf O Hf Hf Hf Hf O O O O Hf O O Hf O O Hf O O Hf O O Hf O O O Hf O O O O Hf O Hf Hf O O O Hf O Hf O Hf O Hf O O Hf O O O O O O O O O O Hf Hf O Hf O Hf O O Hf O O O B Sr B O O O Sr Sr Sr O O Sr Sr O O", "tags": "00010110010111000001011011011100011010101001101101001010110000110101000111112111221121212222221222112111212122122211121211122221211211212212211211111111111111111", "positions_angstrom": [[5.747, 2.725, 7.721], [1.735, 3.892, 5.753], [0.318, 4.396, 7.899], [6.068, 3.289, 9.248], [6.294, 5.914, 7.581], [4.809, 4.167, 13.496], [1.552, 3.938, 10.262], [0.259, 4.372, 6.272], [9.318, 0.576, 5.491], [8.193, 5.801, 12.622], [5.131, 6.697, 5.486], [9.59, 9.549, 10.607], [0.586, 4.901, 9.451], [9.652, 9.317, 12.215], [8.843, 1.992, 6.151], [10.344, 5.91, 5.869], [7.461, 5.685, 8.683], [9.013, 8.357, 6.131], [1.593, 8.544, 7.855], [6.861, 8.108, 10.52], [6.5, 4.325, 5.53], [5.541, 8.814, 9.936], [0.28, 8.591, 10.095], [5.953, 2.95, 6.132], [1.514, 7.947, 9.326], [6.696, 7.893, 12.14], [3.918, 0.04, 8.718], [10.236, 4.222, 12.936], [9.744, 5.492, 12.12], [4.2, 8.951, 9.071], [9.634, 3.344, 5.661], [9.035, 6.769, 6.333], [1.346, 0.962, 8.523], [1.064, 0.088, 14.655], [5.776, 3.01, 12.901], [6.416, 5.857, 5.952], [9.825, 5.311, 10.467], [2.049, 9.017, 6.372], [6.303, 2.101, 10.342], [10.226, 0.905, 8.554], [7.093, 6.621, 9.953], [4.352, 7.884, 7.824], [3.193, 3.701, 6.481], [1.44, 6.34, 9.316], [6.84, 6.556, 13.089], [0.735, 9.336, 5.515], [2.971, 8.323, 9.996], [5.502, 5.616, 13.006], [9.304, 1.963, 7.72], [6.47, 1.781, 11.952], [8.743, 6.346, 7.906], [9.842, 10.011, 7.827], [3.333, 4.142, 12.878], [4.4, 3.028, 5.568], [8.112, 9.071, 10.185], [3.531, 5.275, 6.962], [4.984, 4.314, 9.743], [2.21, 1.037, 14.021], [7.236, 1.981, 5.816], [2.794, 10.474, 6.48], [9.833, 9.723, 6.227], [7.792, 6.409, 5.378], [10.454, 8.277, 13.233], [9.442, 8.034, 14.483], [3.943, 6.858, 6.588], [9.852, 0.594, 10.125], [7.516, 4.09, 9.0], [0.167, 6.848, 12.48], [2.828, 7.73, 5.775], [3.059, 2.506, 7.603], [2.815, 0.906, 7.833], [5.704, 0.463, 12.479], [2.226, 5.867, 19.231], [5.416, 6.624, 16.525], [0.325, 3.714, 17.829], [6.938, 1.282, 15.138], [0.457, 5.669, 23.192], [7.509, 2.743, 17.288], [9.532, 7.68, 16.445], [0.631, 7.06, 19.545], [2.208, 8.334, 22.087], [7.456, 5.67, 23.192], [8.021, 7.006, 17.363], [5.537, 9.703, 16.479], [7.458, 6.922, 21.608], [4.072, 10.096, 18.878], [9.206, 8.333, 22.09], [2.222, 1.265, 18.292], [7.455, 4.198, 21.804], [5.703, 3.082, 22.094], [0.456, 9.449, 21.804], [9.205, 4.522, 23.619], [7.458, 0.418, 23.198], [7.454, 1.672, 21.616], [5.286, 6.691, 19.351], [0.456, 0.417, 23.198], [5.711, 9.771, 23.62], [2.206, 4.52, 23.622], [8.805, 9.726, 18.84], [0.198, 8.352, 17.948], [7.459, 9.451, 21.801], [5.123, 1.9, 17.508], [7.462, 2.804, 19.314], [3.08, 8.107, 17.402], [5.701, 1.714, 23.571], [7.534, 0.776, 18.95], [2.204, 6.962, 23.56], [0.649, 2.284, 19.251], [5.706, 6.965, 23.562], [3.955, 5.67, 23.19], [1.935, 9.698, 18.085], [3.953, 4.197, 21.802], [9.204, 9.769, 23.622], [9.208, 1.712, 23.571], [3.98, 5.22, 19.742], [6.94, 4.748, 18.708], [5.866, 3.986, 16.912], [2.204, 1.71, 23.573], [7.453, 6.668, 19.243], [5.704, 4.524, 23.616], [5.007, 8.421, 17.873], [5.496, 2.968, 20.014], [6.811, 7.189, 14.601], [2.204, 3.08, 22.097], [0.456, 6.922, 21.607], [3.956, 6.922, 21.607], [2.209, 9.768, 23.618], [6.809, 8.621, 19.024], [9.209, 6.963, 23.564], [0.109, 5.855, 16.691], [2.427, 3.046, 20.006], [0.456, 1.67, 21.615], [8.489, 9.681, 16.902], [4.173, 4.439, 17.962], [9.204, 3.082, 22.096], [3.999, 1.588, 19.179], [3.953, 1.671, 21.615], [5.709, 8.334, 22.088], [9.301, 2.965, 19.994], [3.958, 0.417, 23.198], [3.961, 9.45, 21.804], [9.174, 8.017, 19.995], [6.819, 0.668, 16.928], [0.456, 4.197, 21.805], [1.911, 8.558, 19.942], [10.454, 0.375, 18.97], [10.357, 5.0, 17.79], [2.815, 5.836, 16.498], [6.453, 6.334, 15.661], [9.765, 5.61, 18.904], [8.006, 1.709, 12.407], [4.706, 3.932, 15.133], [7.771, 10.064, 13.67], [4.516, 1.059, 14.49], [8.666, 2.881, 14.382], [7.047, 5.09, 15.666], [1.217, 9.089, 13.795], [3.452, 5.472, 10.82], [1.39, 2.64, 12.322], [10.109, 0.752, 14.441], [1.41, 10.114, 16.193]]}, "structure_after_r2SCAN": {"cell_angstrom": [10.5, 10.5, 29.0], "elements": "O O O Si O Si O Si O O O Si Si O Si O Si O O Si O O O Si Si O O O Si Si O Si O Si O Si O Si O Si O O Si O Si O O O O Si O O O O O O O O O O Si O Si O Si O O O O O Si O O O O O Hf O Hf Hf Hf Hf O O O O Hf O O Hf O O Hf O O Hf O O Hf O O O Hf O O O O Hf O Hf Hf O O O Hf O Hf O Hf O Hf O O Hf O O O O O O O O O O Hf Hf O Hf O Hf O O Hf O O O B Sr B O O O Sr Sr Sr O O Sr Sr O O", "tags": "00010110010111000001011011011100011010101001101101001010110000110101000111112111221121212222221222112111212122122211121211122221211211212212211211111111111111111", "positions_angstrom": [[5.747, 2.725, 7.721], [1.735, 3.892, 5.753], [0.318, 4.396, 7.899], [6.079, 3.277, 9.242], [6.294, 5.914, 7.581], [4.871, 4.198, 13.388], [1.635, 3.974, 10.204], [0.259, 4.372, 6.272], [9.318, 0.576, 5.491], [8.3, 5.838, 12.56], [5.131, 6.697, 5.486], [9.586, 9.563, 10.54], [0.628, 4.909, 9.423], [9.65, 9.316, 12.137], [8.843, 1.992, 6.151], [10.344, 5.91, 5.869], [7.461, 5.685, 8.683], [9.013, 8.357, 6.131], [1.593, 8.544, 7.855], [6.881, 8.137, 10.463], [6.5, 4.325, 5.53], [5.542, 8.824, 9.917], [0.279, 8.602, 10.056], [5.953, 2.95, 6.132], [1.522, 7.953, 9.32], [6.774, 7.935, 12.079], [3.918, 0.04, 8.718], [10.367, 4.267, 12.89], [9.84, 5.51, 12.06], [4.199, 8.955, 9.062], [9.634, 3.344, 5.661], [9.035, 6.769, 6.333], [1.346, 0.962, 8.523], [1.188, 0.112, 14.46], [5.744, 2.97, 12.804], [6.416, 5.857, 5.952], [9.858, 5.295, 10.418], [2.049, 9.017, 6.372], [6.316, 2.056, 10.288], [10.226, 0.905, 8.554], [7.092, 6.633, 9.938], [4.352, 7.884, 7.824], [3.193, 3.701, 6.481], [1.458, 6.354, 9.283], [6.936, 6.582, 12.994], [0.735, 9.336, 5.515], [2.974, 8.332, 9.997], [5.626, 5.616, 12.901], [9.304, 1.963, 7.72], [6.515, 1.762, 11.893], [8.743, 6.346, 7.906], [9.842, 10.011, 7.827], [3.382, 4.265, 12.81], [4.4, 3.028, 5.568], [8.117, 9.097, 10.082], [3.531, 5.275, 6.962], [4.997, 4.291, 9.754], [2.331, 1.045, 13.816], [7.236, 1.981, 5.816], [2.794, 10.474, 6.48], [9.833, 9.723, 6.227], [7.792, 6.409, 5.378], [10.528, 8.299, 13.095], [9.538, 8.042, 14.349], [3.943, 6.858, 6.588], [9.852, 0.614, 10.114], [7.516, 4.09, 9.0], [0.274, 6.871, 12.358], [2.828, 7.73, 5.775], [3.059, 2.506, 7.603], [2.815, 0.906, 7.833], [5.797, 0.417, 12.423], [2.36, 5.95, 19.054], [5.518, 6.706, 16.385], [0.478, 3.803, 17.62], [7.045, 1.357, 15.005], [0.614, 5.758, 22.984], [7.632, 2.806, 17.128], [9.656, 7.762, 16.294], [0.777, 7.154, 19.34], [2.365, 8.422, 21.879], [7.613, 5.759, 22.984], [8.153, 7.068, 17.193], [5.661, 9.759, 16.285], [7.614, 7.011, 21.4], [4.225, 10.184, 18.678], [9.363, 8.422, 21.882], [2.366, 1.349, 18.091], [7.611, 4.287, 21.596], [5.86, 3.171, 21.886], [0.612, 9.537, 21.596], [9.362, 4.611, 23.411], [7.614, 0.506, 22.99], [7.611, 1.76, 21.408], [5.419, 6.762, 19.16], [0.613, 0.505, 22.99], [5.868, 9.859, 23.411], [2.363, 4.609, 23.413], [8.954, 9.815, 18.651], [0.324, 8.477, 17.776], [7.616, 9.54, 21.592], [5.229, 1.961, 17.292], [7.624, 2.893, 19.136], [3.202, 8.166, 17.222], [5.858, 1.803, 23.362], [7.688, 0.856, 18.776], [2.361, 7.051, 23.351], [0.802, 2.375, 19.042], [5.863, 7.054, 23.353], [4.112, 5.758, 22.982], [2.08, 9.777, 17.883], [4.11, 4.285, 21.593], [9.361, 9.858, 23.414], [9.365, 1.801, 23.362], [4.102, 5.292, 19.553], [7.079, 4.828, 18.538], [5.981, 4.033, 16.757], [2.36, 1.799, 23.364], [7.579, 6.747, 19.07], [5.86, 4.613, 23.408], [5.125, 8.481, 17.691], [5.647, 3.037, 19.808], [6.902, 7.259, 14.485], [2.361, 3.168, 21.888], [0.613, 7.01, 21.398], [4.113, 7.011, 21.398], [2.366, 9.856, 23.409], [6.94, 8.703, 18.839], [9.365, 7.052, 23.356], [0.289, 5.97, 16.541], [2.58, 3.142, 19.802], [0.613, 1.758, 21.406], [8.611, 9.745, 16.717], [4.286, 4.503, 17.789], [9.361, 3.171, 21.887], [4.135, 1.67, 18.975], [4.11, 1.76, 21.406], [5.866, 8.422, 21.879], [9.466, 3.056, 19.794], [4.115, 0.506, 22.989], [4.118, 9.538, 21.595], [9.324, 8.11, 19.802], [6.933, 0.725, 16.778], [0.613, 4.286, 21.596], [2.063, 8.642, 19.746], [10.592, 0.483, 18.766], [10.517, 5.093, 17.615], [2.945, 5.868, 16.274], [6.553, 6.401, 15.534], [9.916, 5.686, 18.727], [8.055, 1.74, 12.327], [4.786, 4.0, 15.026], [7.826, 10.059, 13.615], [4.596, 1.02, 14.414], [8.824, 2.882, 14.264], [7.136, 5.154, 15.524], [1.309, 9.112, 13.61], [3.494, 5.555, 10.749], [1.537, 2.684, 12.222], [10.229, 0.767, 14.292], [1.583, 10.162, 15.99]]}, "run_times": ["melt and quench of 2 cells with the learned potential PET-MAD, 64 runs (161 atoms): 2,542 to 6,473 s each on 4 vCPUs (AMD EPYC, Intel Xeon).", "r²SCAN relaxation, 127 runs (161 atoms): 115 to 875 s each on 16 vCPUs (AMD EPYC, Intel Xeon).", "HSE06 single point, 4 runs (161 atoms): 391 to 465 s each on 16 vCPUs (AMD EPYC)."]}